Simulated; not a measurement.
{"material": "amorphous SiO₂/largely crystalline HfO₂ with an oxide layer of 75% Be and 25% In", "family": "dipole layers between amorphous silica and largely crystalline hafnia", "design": {"dopant": "In", "codopant": "Be", "share": 75}, "added_cations_1e14_per_cm2": {"Be": 5.44, "In": 1.81}, "method": "Learned potentials made this structure. NEP89 quenched the two films, and PET-MAD relaxed them, and then, with every mass set to 25 u, melted the middle of the stack at 5000 K, held it at 3200 K for 4.5 ps, cooled it to 1400 K in 9 ps and then to 100 K, and relaxed it. r²SCAN at 500 eV (PAW, Γ point, dipole correction) then relaxed it for up to 12 steps, towards 0.12 eV/Å. Atoms tagged 0 stayed where the potentials put them, and those tagged 2 moved as one body. The undoped stacks' and crystalline oxides' values were calculated beforehand in the DFT code, with the same PAW files. A threshold shift is the vacuum step of a blank, which is the same stack with a layer of HfO₂, less this stack's.", "check_against_measurements": "This method missed its check: for six elements, differences between mean shifts were 0.32 V off, where 0.25 was allowed and predicting no change gives 0.44. That supports a large change's direction, and not its size. The other quantities are unchecked. No measured shift was compared for Be. No measured shift was compared for In.", "limits": "There is no silicon channel, gate metal or fixed charge, and the layer was put at the interface by hand. The potentials have no explicit long-range electrostatics. PET-MAD's energies favour large dipoles more than r²SCAN's do, so it probably exaggerates differences between layers. The slab's free faces can set its gap. The melt's height is fixed by an assumed volume for each oxide, which the added thickness mostly repeats.", "note": "This is one small glass. Its step scatters from glass to glass by 0.6 to 1.2 V, depending on the layer, so only the mean of many is a prediction. A state's shares are as the DFT code divides it among the atoms, and another division would give other shares.", "zero_of_the_shifts": "The blank only adds HfO₂ to HfO₂, which should shift nothing, yet its vacuum step lies 0.26 ± 0.05 V from that of the stack with no layer, for an unknown cause. So the zero of these shifts is unsure by about that much, and those from the blank were mostly more negative than the measured ones.", "threshold_shift_of_all_cells_V": {"mean": 0.143, "standard_error": 0.076, "cells": 128, "mean_from_the_stack_with_no_layer": 0.407}, "r2SCAN": {"vacuum_step_hafnia_less_silica_eV": -3.583, "slab_gap_eV": 2.656, "highest_filled_state_shares": {"O": 0.95, "Si": 0.04, "Hf": 0.0, "Be": 0.01, "In": 0.0}, "lowest_empty_state_shares": {"O": 0.4, "Si": 0.0, "Hf": 0.54, "Be": 0.01, "In": 0.04}, "threshold_shift_V": 2.161, "largest_force_left_eV_per_angstrom": 0.813, "dopants": {"Be": {"effective_coordination_number": 3.03, "oxygen_bond_angstrom": 1.555, "share_of_its_oxygens_on_Si": 0.5, "share_of_its_oxygens_on_Hf": 0.44}, "In": {"effective_coordination_number": 4.63, "oxygen_bond_angstrom": 2.125, "share_of_its_oxygens_on_Si": 0.2, "share_of_its_oxygens_on_Hf": 0.7}}, "Si_O_Si_bridges": 43, "oxygens_on_one_Si": 10, "O_O_bonds": 0}, "structure_from_the_learned_potentials": {"cell_angstrom": [10.5, 10.5, 28.0], "elements": "O O Si O O O O O O Si Si O Si Si Si O O O Si O O O Si O O O Si Si O O Si O O O Si O Si O O Si O O O O O Si O Si O Si Si O O Si Si Si O O O O O Si O O O O Si Si O O O O Hf Hf O Hf O O Hf O Hf O O Hf Hf O Hf O Hf O O O O O O Hf O O O O O Hf O Hf O O Hf Hf O O Hf O O O O O O O O O Hf O O O O Hf O O Hf Hf Hf O O Hf O Hf Hf O O O O O Hf O O Be O O Be O O O O Be Be In In O Be Be O", "tags": "10000100011111010100010000011110100100011101110110011100100100010010101011121212111122212122221111112211112121212221212212112212111122222222112211111111111111111", "positions_angstrom": [[5.323, 4.342, 10.249], [2.27, 1.735, 8.509], [4.449, 5.534, 6.311], [8.019, 7.15, 5.319], [8.524, 3.012, 6.543], [0.514, 4.719, 10.572], [5.318, 6.712, 5.57], [0.569, 9.319, 8.759], [6.514, 10.289, 7.809], [2.869, 0.803, 9.683], [10.34, 7.822, 12.315], [5.925, 8.749, 10.014], [8.722, 10.123, 12.912], [2.009, 2.031, 12.101], [6.81, 8.898, 8.626], [9.236, 3.758, 14.116], [5.598, 1.404, 5.946], [8.336, 9.029, 9.228], [6.651, 0.181, 6.211], [6.735, 7.722, 7.517], [9.37, 0.597, 7.962], [3.29, 1.442, 12.931], [8.494, 4.187, 7.656], [1.124, 5.967, 8.434], [9.398, 8.479, 7.01], [2.342, 7.92, 7.288], [1.857, 1.486, 6.921], [9.534, 4.162, 10.241], [4.241, 1.271, 10.38], [8.44, 2.49, 16.963], [9.592, 2.658, 12.956], [7.057, 4.287, 8.356], [4.418, 5.152, 12.435], [2.818, 5.676, 6.217], [5.484, 4.293, 8.701], [2.633, 3.405, 11.493], [4.62, 2.615, 6.444], [8.17, 0.663, 5.774], [8.886, 5.684, 7.24], [6.063, 9.131, 11.6], [0.767, 7.81, 13.739], [5.542, 7.802, 12.554], [1.88, 10.378, 6.689], [9.075, 6.879, 12.579], [9.249, 3.083, 11.423], [1.201, 6.087, 10.085], [4.791, 5.529, 7.907], [2.846, 4.925, 11.978], [7.556, 9.598, 11.9], [1.972, 9.331, 7.923], [1.638, 6.504, 6.968], [8.527, 5.381, 10.399], [0.707, 2.291, 13.019], [5.586, 6.18, 12.886], [9.27, 1.555, 6.639], [6.573, 7.714, 5.897], [0.578, 7.367, 10.91], [0.367, 1.914, 6.362], [4.869, 4.063, 5.712], [6.848, 5.353, 12.392], [4.868, 2.918, 8.045], [9.285, 6.987, 6.357], [3.149, 9.836, 8.915], [5.304, 6.248, 14.517], [9.59, 3.572, 8.684], [6.321, 9.27, 5.424], [4.652, 1.348, 11.974], [9.541, 9.507, 8.266], [1.749, 0.958, 10.887], [3.066, 2.214, 6.124], [2.696, 5.945, 10.714], [0.346, 6.641, 5.966], [4.987, 4.11, 18.518], [8.53, 3.957, 18.585], [5.005, 2.635, 16.944], [3.208, 0.524, 21.144], [3.247, 2.911, 18.732], [8.457, 9.615, 20.665], [4.884, 9.287, 18.573], [6.706, 7.21, 22.678], [6.658, 1.482, 17.42], [7.304, 5.078, 15.924], [10.113, 5.412, 18.776], [3.33, 1.399, 17.35], [10.207, 5.771, 21.155], [3.203, 4.397, 22.629], [8.461, 3.106, 22.252], [3.2, 8.127, 19.01], [4.959, 8.358, 22.249], [6.586, 8.234, 18.76], [1.459, 6.887, 20.863], [4.956, 1.642, 20.858], [4.958, 6.889, 20.861], [3.205, 9.648, 22.612], [10.062, 9.442, 12.258], [8.296, 9.301, 18.594], [5.156, 10.303, 12.221], [8.084, 10.393, 16.867], [6.716, 0.261, 19.046], [1.024, 7.53, 17.668], [10.206, 7.209, 22.678], [3.208, 5.77, 21.155], [5.639, 2.556, 12.267], [1.442, 3.91, 18.47], [2.66, 7.354, 15.484], [9.846, 5.709, 16.013], [6.707, 5.774, 21.152], [10.13, 1.253, 17.015], [10.211, 1.957, 22.672], [1.455, 2.201, 17.039], [8.458, 8.361, 22.25], [4.563, 7.957, 17.016], [8.462, 4.366, 20.672], [1.462, 1.641, 20.853], [1.453, 9.613, 20.665], [0.234, 0.113, 15.545], [6.71, 9.653, 22.621], [3.231, 0.26, 19.044], [4.963, 9.614, 20.666], [10.212, 4.399, 22.63], [1.58, 9.23, 18.586], [3.208, 1.954, 22.678], [4.872, 5.392, 16.932], [10.198, 2.814, 18.758], [4.953, 4.363, 20.673], [4.957, 3.106, 22.254], [6.836, 5.414, 18.907], [6.708, 4.4, 22.623], [3.01, 6.654, 17.461], [4.713, 8.206, 15.057], [1.639, 9.226, 15.006], [3.235, 5.403, 19.054], [8.456, 6.89, 20.861], [10.209, 0.522, 21.145], [6.707, 1.96, 22.675], [1.458, 8.357, 22.25], [6.707, 0.524, 21.147], [3.21, 7.207, 22.681], [10.207, 9.651, 22.62], [8.459, 1.641, 20.859], [1.869, 5.026, 16.856], [2.286, 9.996, 16.897], [1.46, 3.106, 22.251], [1.458, 4.362, 20.67], [8.933, 7.641, 17.722], [5.698, 3.955, 11.637], [5.037, 0.149, 17.053], [3.46, 9.605, 14.454], [10.128, 6.557, 17.513], [8.437, 9.528, 14.343], [10.219, 10.408, 18.666], [6.634, 8.357, 15.745], [6.712, 2.917, 18.843], [5.776, 5.253, 15.656], [7.761, 9.393, 15.6], [1.068, 5.868, 14.879], [7.013, 6.793, 17.249], [8.822, 1.23, 13.099], [8.212, 5.908, 11.771], [8.768, 4.797, 15.213], [1.948, 5.176, 13.269]]}, "structure_after_r2SCAN": {"cell_angstrom": [10.5, 10.5, 28.0], "elements": "O O Si O O O O O O Si Si O Si Si Si O O O Si O O O Si O O O Si Si O O Si O O O Si O Si O O Si O O O O O Si O Si O Si Si O O Si Si Si O O O O O Si O O O O Si Si O O O O Hf Hf O Hf O O Hf O Hf O O Hf Hf O Hf O Hf O O O O O O Hf O O O O O Hf O Hf O O Hf Hf O O Hf O O O O O O O O O Hf O O O O Hf O O Hf Hf Hf O O Hf O Hf Hf O O O O O Hf O O Be O O Be O O O O Be Be In In O Be Be O", "tags": "10000100011111010100010000011110100100011101110110011100100100010010101011121212111122212122221111112211112121212221212212112212111122222222112211111111111111111", "positions_angstrom": [[5.356, 4.308, 10.272], [2.27, 1.735, 8.509], [4.449, 5.534, 6.311], [8.019, 7.15, 5.319], [8.524, 3.012, 6.543], [0.659, 4.525, 10.502], [5.318, 6.712, 5.57], [0.569, 9.319, 8.759], [6.514, 10.289, 7.809], [2.962, 0.794, 9.633], [10.37, 7.448, 12.41], [5.953, 8.631, 10.006], [8.821, 9.907, 12.84], [2.275, 1.931, 12.065], [6.81, 8.898, 8.626], [9.472, 3.486, 13.93], [5.598, 1.404, 5.946], [8.336, 9.024, 9.213], [6.651, 0.181, 6.211], [6.735, 7.722, 7.517], [9.37, 0.597, 7.962], [3.572, 1.344, 12.864], [8.494, 4.187, 7.656], [1.124, 5.967, 8.434], [9.398, 8.479, 7.01], [2.342, 7.92, 7.288], [1.857, 1.486, 6.921], [9.668, 3.981, 10.243], [4.391, 1.166, 10.297], [8.812, 1.784, 16.699], [9.877, 2.385, 12.821], [7.057, 4.287, 8.356], [4.3, 5.348, 12.534], [2.818, 5.676, 6.217], [5.484, 4.293, 8.701], [2.905, 3.272, 11.389], [4.62, 2.615, 6.444], [8.17, 0.663, 5.774], [8.886, 5.684, 7.24], [6.236, 8.969, 11.569], [0.882, 7.272, 13.751], [5.842, 7.635, 12.586], [1.88, 10.378, 6.689], [9.055, 6.596, 12.73], [9.504, 2.762, 11.297], [1.24, 5.952, 10.052], [4.791, 5.529, 7.907], [2.936, 4.815, 11.847], [7.751, 9.438, 11.726], [1.972, 9.331, 7.923], [1.638, 6.504, 6.968], [8.625, 5.138, 10.528], [0.983, 2.108, 13.013], [5.695, 6.0, 12.845], [9.27, 1.555, 6.639], [6.573, 7.714, 5.897], [0.531, 7.128, 10.953], [0.367, 1.914, 6.362], [4.869, 4.063, 5.712], [6.846, 5.023, 12.314], [4.868, 2.918, 8.045], [9.285, 6.987, 6.357], [3.149, 9.836, 8.915], [5.681, 5.957, 14.498], [9.59, 3.572, 8.684], [6.321, 9.27, 5.424], [4.889, 1.201, 11.858], [9.541, 9.507, 8.266], [1.914, 0.864, 10.89], [3.066, 2.214, 6.124], [2.755, 5.86, 10.614], [0.346, 6.641, 5.966], [5.317, 3.256, 18.228], [8.906, 3.178, 18.322], [5.362, 1.703, 16.732], [3.576, -0.372, 20.898], [3.614, 2.068, 18.484], [8.826, 8.72, 20.42], [5.28, 8.409, 18.357], [7.074, 6.315, 22.433], [7.067, 0.713, 17.136], [7.513, 4.459, 15.729], [10.497, 4.595, 18.639], [3.66, 0.547, 17.108], [10.575, 4.876, 20.91], [3.572, 3.502, 22.383], [8.829, 2.211, 22.006], [3.566, 7.3, 18.701], [5.327, 7.463, 22.004], [6.985, 7.419, 18.718], [1.827, 5.992, 20.617], [5.324, 0.747, 20.613], [5.326, 5.994, 20.615], [3.574, 8.752, 22.366], [10.167, 9.072, 12.475], [8.648, 8.522, 18.395], [5.368, 10.169, 12.174], [8.609, 9.73, 16.751], [7.006, -0.546, 18.757], [1.364, 6.674, 17.518], [10.574, 6.314, 22.432], [3.576, 4.875, 20.91], [5.946, 2.368, 12.113], [1.831, 3.11, 18.197], [3.034, 6.888, 15.382], [10.048, 5.035, 16.011], [7.075, 4.878, 20.907], [10.486, 0.502, 16.845], [10.58, 1.062, 22.426], [1.84, 1.434, 16.826], [8.826, 7.466, 22.005], [5.148, 6.957, 16.892], [8.831, 3.47, 20.427], [1.83, 0.746, 20.608], [1.821, 8.718, 20.419], [0.527, -0.54, 15.313], [7.078, 8.758, 22.376], [3.656, -0.588, 18.796], [5.331, 8.719, 20.42], [10.58, 3.504, 22.384], [1.903, 8.358, 18.357], [3.576, 1.058, 22.433], [5.038, 4.44, 16.614], [10.558, 2.024, 18.513], [5.321, 3.468, 20.427], [5.325, 2.211, 22.008], [7.168, 4.583, 18.66], [7.076, 3.505, 22.378], [3.406, 5.83, 17.157], [5.196, 7.926, 15.106], [2.0, 8.644, 14.768], [3.57, 4.553, 18.798], [8.824, 5.995, 20.616], [10.578, -0.373, 20.9], [7.076, 1.064, 22.429], [1.826, 7.462, 22.004], [7.076, -0.371, 20.901], [3.578, 6.312, 22.436], [10.575, 8.756, 22.375], [8.827, 0.746, 20.613], [2.146, 4.262, 16.577], [2.505, 9.265, 16.721], [1.828, 2.211, 22.006], [1.826, 3.467, 20.425], [9.337, 6.857, 17.708], [6.081, 3.739, 11.454], [5.355, -0.873, 16.653], [3.814, 9.164, 14.336], [10.482, 5.783, 17.434], [8.157, 9.489, 14.214], [10.594, 9.614, 18.542], [7.208, 7.744, 15.807], [7.1, 2.099, 18.566], [6.015, 4.703, 15.417], [8.161, 8.838, 15.507], [1.198, 5.272, 14.777], [7.412, 6.063, 17.104], [9.113, 0.973, 13.012], [8.265, 5.623, 11.87], [8.96, 4.291, 15.1], [1.838, 4.842, 13.01]]}, "run_times": ["melt and quench of 2 cells with the learned potential PET-MAD, 64 runs (161 atoms): 4,097 to 6,039 s each on 4 vCPUs (AMD EPYC).", "r²SCAN relaxation, 128 runs (161 atoms): 120 to 942 s each on 16 vCPUs (AMD EPYC, Intel Xeon).", "HSE06 single point, 4 runs (161 atoms): 430 to 622 s each on 16 vCPUs (AMD EPYC)."]}